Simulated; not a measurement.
{"film": "amorphous In–Ga–Zn oxide (In:Ga:Zn = 1:1:2)", "defect": "one added H", "method": "Plane-wave PAW DFT in VASP 6.6.1, with the potentials In_d, Ga_d_GW, Zn, O and H, at 450 eV, in a periodic amorphous cell of about 72 metal atoms, made self-consistent at the one k-point (¼, ¼, ¼). Each run begins with a rough one in PBEsol, which in a charged cell gives a BRMIX warning, as it starts from neutral atoms. Every run is a single point at a structure that r²SCAN relaxed in our DFT code, in a cell that a learned potential had quenched. A defect's structure is a minimum from a search about one site. It needn't be the lowest there, nor its charge the stable one. The cell has one defect for about 100 O, and a uniform background cancels any charge. Its O are matched to the perfect film's by the least movement, which also names any vacant site, and a distance from the defect is from the nearest of that site and its H. r²SCAN and LAK are meta-GGAs, and HSE06 is a screened hybrid. A shift is a core electron's binding energy, as XPS sees it, less its element's mean in the perfect cell. An initial-state shift has no hole, and is that of the depth of r²SCAN's 1s level, for the metals too. A shift with the hole comes from the cost in total energy of taking an electron from one atom's O 1s, In 3d, Ga 2p or Zn 2p shell and out of the cell, while the valence electrons relax, without spin, and the atoms and the other core electrons are held. That cost less the 1s level's depth is set against its mean over eight O, or two atoms of that metal, drawn at random from the perfect cell, and the difference is added to the initial-state shift. A defect's cell is aligned with the perfect one on the levels of the half of the atoms that lie furthest from the defect. The atoms described are any hydroxyl's O, the nearest metal to any H on metal and, where electrons are trapped, the nearby metal or pair of metals whose spheres gain most s electrons in r²SCAN. Beside an H, those must also match the metals that hold the electrons in our DFT code. If that leaves no O or no metal, the most changed one is added, which is that within 4 Å whose 1s level the defect moves most, up or down. In, Ga and Zn count as bonded to O within 2.65, 2.35 and 2.5 Å, and to H within 2.45, 2.2 and 2.25, and H to O within 1.3.", "film's_making": "The film is modelled by 8 cubic, periodic and stoichiometric cells of 162 atoms, with no surface and no hydrogen of their own. A learned potential cooled each from a melt, at 30 K/ps from 1,900 to 700 K, at no pressure. Most compositions were cooled more slowly, but those like this one then tend to crystallise. r²SCAN relaxed the cells to zero pressure, though a cube keeps a shear stress of about 1 GPa, and aged them: it put a vacancy (neutral, and +2) or a proton at each O, or a hydride beside each metal atom, relaxed, undid that and relaxed again, and kept any form that was over 0.04 eV lower with no O–O or metal–metal bond. A wider search can still find lower ones. A sputtered or ALD film isn't made so, and its structure may differ.", "known_errors": "An initial-state shift can have the wrong sign beside a defect: in our first 450 or so defects, r²SCAN's hole added 0.4 to 1.0 eV at a hydroxyl, and took 0.3 to 1.0 eV from a metal with trapped electrons, 0.2 ± 0.1 from a hydride's metal and 0.1 ± 0.2 from an O beside a vacancy. Beside a charged defect that was alone, with no free carriers, the shifts would be roughly 0.2 eV higher for each positive charge and lower for each negative one, which can be 100% of them, and that isn't added. The few drawn atoms leave the zero of the shifts with a hole unsure by about 0.04 eV, or 8% of a shift of 0.5 eV. In five defects' cells, a cutoff of 600 eV or four k-points moved r²SCAN's shifts by at most 0.01 eV, or 2% of their mean size. Between gases, such shifts were within about 5% of those of PySCF with all electrons, though each metal had only two or three gases. No larger cell was tried, and no second code has repeated a film.", "lab_check": "Against hydroxyls' measured O 1s shifts in eight crystalline hydroxides and oxyhydroxides, r²SCAN's were 14% (0.16 eV) off on average, mostly too small, which passes our bar of 25%. LAK's and HSE06's were 12% off. In amorphous InGaZnO₄, ZnGa₂O₄ and ZnAl₂O₄, seven separations of O 1s from a metal's line, less the same in that metal's own oxide, were 92% (0.23 eV) off in r²SCAN, which misses that bar, though the sources themselves scatter by 0.1 to 0.3 eV. The shifts of metal–metal bonds in GaSe and InSe had the right sign and were 33% too small, but are too few for a test. No shift at a vacancy or a hydride was checked.", "series": "XPS shifts: added H atoms in amorphous In–Ga–Zn oxide (In:Ga:Zn = 1:1:2)", "cell": {"name": "cell 4, site 107", "atoms_with_no_defect": "In18 Ga18 Zn36 O90", "side_Å": 12.73, "film's_density_g/cm³": 5.67}, "charge": "−1", "hydrogen_is": "H on metal", "atoms_within_4_Å_of_the_defect_or_described_below,_by_their_numbers_in_this_cell,_xyz_in_Å": "H 162: 0.00 0.00 0.00; In 11: 1.44 0.79 -0.78; In 14: -1.09 0.23 1.50; Zn 53: -0.85 -1.12 -1.69; O 129: -2.28 -0.51 -0.33; O 92: 0.09 -1.77 1.71; O 115: 1.00 -0.65 -2.28; O 107: 2.62 0.26 0.87; O 98: 0.70 2.68 -0.29; Zn 62: 1.66 -0.56 2.33; O 156: -1.24 1.53 -2.22; O 126: -1.64 2.21 1.20; Zn 57: -1.25 2.81 -0.72; O 154: 0.31 0.60 3.14; Zn 64: 0.84 -3.10 0.54; O 93: 0.01 -3.01 -1.39; In 15: -3.16 0.61 -1.94; O 79: -2.40 -0.86 2.79; O 112: 2.72 -2.65 -0.07; Ga 33: -1.36 -2.42 2.68; In 13: 2.14 -2.52 -2.09; O 111: 2.89 1.86 -1.89; Zn 65: -3.51 -1.67 0.66; O 150: -2.20 -0.94 -3.18", "about_this_form": ["This form came from a search for H on metal, which usually isn't the lowest at this charge: in r²SCAN a hydroxyl beside a metal–metal bond is often lower.", "The film doesn't go back once this defect is undone, so its changes include a lasting rearrangement."], "atoms": [{"line": "O 1s of atom 111", "is": "the most changed O within 4 Å", "neighbours_(and_how_many_O_each_metal_has)": "Zn at 1.98 Å (4 O), In at 2.12 Å (4 O), In at 2.12 Å (6 O), In at 2.35 Å (5 O)", "from_the_defect_Å": 3.92, "in_the_perfect_film": "Zn at 1.98 Å (4 O), In at 2.12 Å (6 O), In at 2.19 Å (5 O), In at 2.30 Å (5 O)", "moved_from_there_Å": 0.08, "initial-state_shift_in_r²SCAN_eV": 0.1, "of_which_the_change_from_the_perfect_film_eV": 0.25, "shift_with_the_hole_eV": {"r²SCAN": -0.16, "LAK": -0.17, "HSE06": -0.13}}, {"line": "In 3d of atom 11", "is": "the nearest metal to an H on metal", "neighbours": "O at 2.08, 2.10, 2.12 and 2.12 Å; H at 1.82 Å; nearest metal In at 3.08 Å", "from_the_defect_Å": 1.82, "in_the_perfect_film": "O at 2.08, 2.08, 2.11, 2.19 and 2.31 Å; nearest metal Zn at 3.08 Å", "moved_from_there_Å": 0.29, "initial-state_shift_in_r²SCAN_eV": -0.3, "of_which_the_change_from_the_perfect_film_eV": -0.18, "shift_with_the_hole_eV": {"r²SCAN": -0.45, "LAK": -0.51, "HSE06": -0.45}}], "other_atoms_within_4_Å": {"columns": "the atom (and its neighbours), its distance from the defect in Å, its initial-state shift in r²SCAN, and the change in that from the perfect film, in eV", "rows": ["In 14 (5 O and 1 H, was 5 O) 1.87 0.02 0.04", "Zn 53 (4 O and 1 H, was 4 O) 2.20 0.30 0.18", "O 129 (In2Zn2) 2.36 -0.10 -0.08", "O 92 (InGaZn2, was In2Zn2) 2.46 -0.14 -0.18", "O 115 (In3Zn) 2.57 0.08 -0.04", "O 107 (InZn2) 2.78 -0.41 -0.20", "O 98 (In2Zn) 2.78 -0.62 -0.19", "Zn 62 (4 O) 2.92 -0.22 -0.14", "O 156 (InGaZn) 2.97 -0.45 0.15", "O 126 (InZn3) 3.00 -0.06 0.03", "Zn 57 (5 O) 3.16 -0.58 0.00", "O 154 (InGaZn) 3.21 -0.30 -0.11", "Zn 64 (4 O) 3.26 -0.16 -0.36", "O 93 (InGaZn2) 3.31 0.49 0.11", "In 15 (6 O) 3.76 0.02 0.06", "O 79 (In2Ga) 3.78 -0.01 -0.16", "O 112 (In2Zn2) 3.80 -0.12 0.04", "Ga 33 (4 O) 3.86 0.21 -0.28", "In 13 (6 O) 3.91 -0.03 0.05", "Zn 65 (4 O) 3.94 -0.20 -0.15", "O 150 (InZn3) 3.97 -0.11 0.04"]}, "initial-state_shifts_in_r²SCAN_of_the_cell's_90_O": {"mean_change_from_the_perfect_film_of_the_13_within_4_Å_eV": -0.03, "greatest_eV": {"here": 0.97, "at_the_same_sites_in_the_perfect_film": 0.8}, "number_over_+0.8_eV": {"here": 2, "at_the_same_sites_in_the_perfect_film": 0}}, "rough_addition_to_the_shifts_beside_the_defect_if_it_were_alone,_with_no_background_or_free_carriers,_as_a_point_charge_in_the_film's_calculated_static_permittivity_eV": -0.23, "mean_seconds_for_one_hole_on_16_vCPUs,_with_the_last_two_starting_from_r²SCAN's_orbitals": {"the start in PBEsol": 234, "r²SCAN": 462, "LAK": 460, "HSE06": 2860}, "run_times": ["r²SCAN ground state, with core levels and field gradients, in VASP, 2 runs (162 to 163 atoms): 636 to 730 s each on 16 vCPUs (Intel Xeon).", "single points with a core hole in r²SCAN, then LAK, then HSE06, in VASP, 2 runs (163 atoms): 3,248 to 4,785 s each on 16 vCPUs (AMD EPYC, Intel Xeon).", "LAK ground state, with core levels and field gradients, in VASP (163 atoms): 954 s on 16 vCPUs (AMD EPYC).", "HSE06 ground state, with core levels and field gradients, in VASP (163 atoms): 2,755 s on 16 vCPUs (Intel Xeon)."]}